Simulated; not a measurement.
{"formula": "CsTlTe2", "space_group": "I4/mcm", "property": "electric field gradients and quadrupole couplings", "method": {"name": "r²SCAN+rVV10", "program": "dft", "known_error": "In our tests on 74 crystals, 83 quadrupole couplings of various elements lay typically 10% from the measured ones, and within 25% four times in five, though small ones can be far off."}, "notes": ["The gradients are for atoms at rest. Vzz is the tensor's principal value of largest size. A coupling is the size of eQVzz/h, for the isotope's tabulated quadrupole moment Q (Stone, IAEA, INDC(NDS)-0833, 2021).", "Spin–orbit coupling is left out, which can move the gradients at and beside Tl and Te. In our tests it moved some heavy elements' by next to nothing, and Bi's in Bi₂Se₃ by over half.", "We haven't compared a gradient at Tl with measurement, so the known error doesn't cover it.", "The remaining notes are on the crystal's structure and ground state.", "Without spin–orbit coupling, a narrow gap in r²SCAN+rVV10 of a compound of Sb, Te, Hg or Tl can be too wide as well as too narrow.", "With spin–orbit coupling a gap in r²SCAN+rVV10 is usually too narrow, so it needn't be nearer the real one than the gap without."], "structure": {"cell": {"a": 9.092, "c": 7.629}, "sites": [["Cs", "4a", 0, 0, 0.25], ["Tl", "4b", 0, 0.5, 0.25], ["Te", "8h", 0.1698, 0.6698, 0]], "relaxed_in": "r²SCAN+rVV10", "starting_structure": "a calculated one from the Open Quantum Materials Database"}, "values": {"sites": {"Cs": {"Vzz_1e21_V_per_m2": 7.2, "asymmetry": 0.0, "Vzz_axis": "along c (towards a neighbouring Cs)", "isotope": "133Cs", "quadrupole_coupling_size_MHz": 0.597, "highest_NQR_line_MHz": 0.128}, "Tl": {"Vzz_1e21_V_per_m2": -6.8, "asymmetry": 0.0}, "Te": {"Vzz_1e21_V_per_m2": -47.5, "asymmetry": 0.41}}}, "ground_state": {"method": "r²SCAN+rVV10", "program": "dft", "energy_above_hull_meV_per_atom": 11, "magnetic_order": "none"}, "run_times": {"this_property": ["r²SCAN+rVV10 single point with electric field gradients (8 atoms, 5×5×5 k-mesh): 23 s on 4 vCPUs (Intel Xeon)."]}}